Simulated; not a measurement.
{"formula": "SrMnPdAs2", "space_group": "I-4m2", "property": "magnetic moments under pressure", "method": {"name": "r²SCAN, from cells of slightly less and more volume with the shape and atoms relaxed, at 0 K", "program": "dft", "known_error": "In our tests of r²SCAN on three strongly magnetic metals, the net moment's fall with pressure was within 12% of the measured one in two of them, but three times too small in YFe₂, and in 29 crystals whose d ln m/d ln V was 1 or more, another meta-GGA found no magnetic order in half, and typically differed by a factor of two in the rest."}, "notes": ["The remaining notes are on the crystal's structure and ground state.", "r²SCAN can give a metal moments that are too large, or that the real one lacks, and can choose the wrong order."], "caution": "The crystal's structure or ground state is in some doubt; see the notes after the results.", "values": {"log_moment_slope_with_log_volume": 0.37, "hydrostatic_bulk_modulus_GPa": 57.8}, "structure": {"cell": {"a": 4.208, "c": 11.728}, "sites": [["Sr", "2a", 0, 0, 0], ["Mn", "2c", 0, 0.5, 0.25], ["Pd", "2d", 0, 0.5, 0.75], ["As", "4e", 0, 0, 0.3712]], "relaxed_in": "r²SCAN", "starting_structure": "a calculated one from the Alexandria database"}, "ground_state": {"method": "r²SCAN", "program": "dft", "energy_above_hull_meV_per_atom": 53, "magnetic_order": "antiferromagnetic"}, "notes_on_the_results": {"notes": ["With 2% less and more volume (steps of 0.02 in ln V), and the shape and atoms relaxed, in the same magnetic order, the pressure changes by +1.20 and −1.12 GPa, which is a bulk modulus of 57.8 GPa. Each 1% of volume changes a by 0.13% and c by 0.74%.", "The integral of the spin density's size, which is 0.93 μB per atom, changes by −0.72% when squeezed and by +0.74% when stretched, so d ln m/d ln V is 0.37.", "The remaining notes are on the crystal's structure and ground state.", "In its magnetic order, a distortion shifts atoms by up to 0.06 Å, which is averaged out in the structure that is given."]}, "run_times": {"this_property": ["r²SCAN relaxation in a fixed cell, 7 runs (20 atoms, 288 k-points, spin-polarised): from 53 s (1 step) to 4.0 min (4 steps) on 16 vCPUs, summing to 15 min."]}}